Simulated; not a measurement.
{"formula": "YScGe2O7", "space_group": "C2", "property": "Bader charges", "method": {"name": "r²SCAN, with Bader's analysis of the density", "program": "our DFT code", "known_error": "In our tests on over 100 crystals, our DFT code's and VASP's mean charges of an element differed by 0.01 e in the median, and by about 0.3 e at most, in perchlorates, where our DFT code's match a calculation with all the electrons."}, "notes": ["A Bader charge is not an oxidation state: in a salt it's usually smaller, and in an alloy it also counts how the atoms share the space.", "Our own script averages the atoms' charges, and gives any maximum of the density on a bond between two like atoms of a non-metal or metalloid to those atoms.", "The remaining notes are on the crystal's structure and ground state.", "The gap in r²SCAN is typically 20 to 30% too narrow, by our tests."], "values": {"mean_charges_e": {"Y": 2.3, "Sc": 2.17, "Ge": 2.5, "O": -1.35}, "mean_basin_volumes_Å3": {"Y": 13.0, "Sc": 8.7, "Ge": 7.6, "O": 15.3}}, "structure": {"cell": {"a": 6.824, "b": 8.824, "c": 4.885, "beta": 101.49}, "sites": [["Y", "2a", 0, 0, 0], ["Sc", "2a", 0, 0.6088, 0], ["Ge", "4c", 0.2279, 0.292, 0.4137], ["O", "2b", 0, 0.2335, 0.5], ["O", "4c", 0.1023, 0.7995, 0.2692], ["O", "4c", 0.214, 0.4584, 0.2174], ["O", "4c", 0.2384, 0.6359, 0.7938]], "relaxed_in": "r²SCAN", "starting_structure": "a calculated one from the Alexandria database"}, "ground_state": {"method": "r²SCAN", "program": "our DFT code", "energy_above_hull_meV_per_atom": 7, "magnetic_order": "none"}, "run_times": {"this_property": ["Our DFT code, r²SCAN single point with Bader charges (11 atoms, 288 k-points): 26 s on 4 vCPUs (AMD EPYC)."]}}